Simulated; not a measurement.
{"series": "Loss of SMe2 from MH2(SMe2) as a neutral molecule, in the gas", "what_changes": "the central atom, M", "about": "These values are gathered from the members' own records, and the series may have further members that aren't given here. A pair of members is compared in the methods that have both. The methods disagree on it if two put it in opposite orders, each by more than any stated margin, and it's otherwise too close to tell if one is within that margin. Signs are counted likewise. A percentage is null where the mean size is within the margin. Agreement between methods doesn't show that they're right.", "quantities": [{"quantity": "the reaction's enthalpy at 298 K, in kJ/mol", "methods_and_checks": ["Single points, in Gaussian bases, on PBE0-D3(BJ) structures, with shared vibrational and spin–orbit terms. CCSD(T) is in a triple-zeta basis, with MP2's correction to quadruple zeta. A member may never have been made. The check that follows covers only the members that are marked as within it. On 25 measured binding enthalpies of neutral ligands (mostly CO on transition metals, and amines and ethers on group 13), ωB97M-V is off by a mean of 13 kJ/mol (12%), and misses the marks that were set beforehand."], "members": [{"member": "SiH2(SMe2)", "ωB97M-V": 110.1, "PBE0-D3(BJ)": 132.2, "r²SCAN-D4": 134.2, "ωB97M(2)": 111.2, "CCSD(T)": 106.7}, {"member": "GeH2(SMe2)", "ωB97M-V": 92.8, "PBE0-D3(BJ)": 109.0, "r²SCAN-D4": 114.8, "ωB97M(2)": 97.8, "CCSD(T)": 94.3}], "agreement": {"margin": 4.0, "all methods": {"on_each_member's_sign": {"agree": 2, "disagree": 0}, "on_each_pair's_order": {"agree": 1, "disagree": 0}}, "PBE0-D3(BJ) against ωB97M-V": {"on_each_member's_sign": {"agree": 2, "disagree": 0}, "on_each_pair's_order": {"agree": 1, "disagree": 0}, "mean_difference": 19.1, "mean_absolute_difference_as_percent_of_the_mean_size": 18.9, "mean_absolute_difference_in_changes_between_members_as_percent_of_their_mean_size": 34.1}, "r²SCAN-D4 against ωB97M-V": {"on_each_member's_sign": {"agree": 2, "disagree": 0}, "on_each_pair's_order": {"agree": 1, "disagree": 0}, "mean_difference": 23.0, "mean_absolute_difference_as_percent_of_the_mean_size": 22.7, "mean_absolute_difference_in_changes_between_members_as_percent_of_their_mean_size": 12.1}, "ωB97M(2) against ωB97M-V": {"on_each_member's_sign": {"agree": 2, "disagree": 0}, "on_each_pair's_order": {"agree": 1, "disagree": 0}, "mean_difference": 3.05, "mean_absolute_difference_as_percent_of_the_mean_size": 3.0, "mean_absolute_difference_in_changes_between_members_as_percent_of_their_mean_size": 22.5}, "CCSD(T) against ωB97M-V": {"on_each_member's_sign": {"agree": 2, "disagree": 0}, "on_each_pair's_order": {"agree": 1, "disagree": 0}, "mean_difference": -0.95, "mean_absolute_difference_as_percent_of_the_mean_size": 2.4, "mean_absolute_difference_in_changes_between_members_as_percent_of_their_mean_size": 28.3}}}, {"quantity": "the length of the bond that breaks, in Å", "methods_and_checks": ["Relaxed in PBE0-D3(BJ), in the DFT code. On 33 measured gas-phase bond lengths, PBE0-D3(BJ) is off by a mean of 0.009 Å (0.5%), and passes the marks that were set beforehand."], "members": [{"member": "SiH2(SMe2)", "PBE0-D3(BJ)": 2.297}, {"member": "GeH2(SMe2)", "PBE0-D3(BJ)": 2.431}]}]}